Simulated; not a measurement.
{"formula": "Sr4Cr3O9", "space_group": "P1", "property": "a calculation that gave no result", "of": {"calculation": "the phonons' Boltzmann equation", "settings": {"functional": "r2SCAN+U", "temperature": 300, "grain": 100}}, "method": {"name": "the phonons' Boltzmann equation, for the crystal as relaxed in r²SCAN+U (U = 1 eV on Cr)", "program": "dft"}, "notes": ["The remaining notes are on the crystal's structure and ground state.", "In our tests on oxides, the gap in r²SCAN with a U missed measured ones by 0.5 eV on average, and was about as often too wide as too narrow.", "r²SCAN+U can choose the wrong magnetic order, or give one to a crystal that really has none.", "With a U, an order of the d orbitals can distort a crystal far more than it really does."], "caution": "The crystal's structure or ground state is in some doubt; see the notes after the results.", "structure": {"cell": {"a": 7.762, "b": 9.66, "c": 9.662, "alpha": 60.03, "beta": 89.86, "gamma": 89.9}, "sites": [["Sr", "1a", 0, 0, 0], ["Sr", "1a", 0.0001, 0.2684, 0.3628], ["Sr", "1a", 0.2414, 0.9414, 0.3888], ["Sr", "1a", 0.2444, 0.3038, 0.6676], ["Sr", "1a", 0.2438, 0.6618, 0.0311], ["Sr", "1a", 0.4989, 0.3181, 0.3636], ["Sr", "1a", 0.4989, 0.9528, 0.0456], ["Sr", "1a", 0.5039, 0.6409, 0.6791], ["Sr", "1a", 0.7547, 0.3325, 0.6963], ["Sr", "1a", 0.7555, 0.608, 0.0587], ["Sr", "1a", 0.7572, 0.9673, 0.3374], ["Sr", "1a", 0.9982, 0.637, 0.7289], ["Cr", "1a", 0.1096, 0.9677, 0.6993], ["Cr", "1a", 0.2261, 0.3035, 0.0241], ["Cr", "1a", 0.3363, 0.6376, 0.3621], ["Cr", "1a", 0.4361, 0.9698, 0.6945], ["Cr", "1a", 0.5591, 0.3051, 0.0301], ["Cr", "1a", 0.6616, 0.6368, 0.3637], ["Cr", "1a", 0.7697, 0.9735, 0.6987], ["Cr", "1a", 0.8865, 0.2998, 0.0314], ["Cr", "1a", 0.999, 0.6307, 0.3642], ["O", "1a", 0.0466, 0.1383, 0.1825], ["O", "1a", 0.0519, 0.3114, 0.8694], ["O", "1a", 0.0569, 0.4458, 0.0431], ["O", "1a", 0.1651, 0.6321, 0.5154], ["O", "1a", 0.1695, 0.4865, 0.3555], ["O", "1a", 0.1696, 0.7917, 0.2146], ["O", "1a", 0.269, 0.1192, 0.5244], ["O", "1a", 0.2709, 0.797, 0.7182], ["O", "1a", 0.2721, 0.9921, 0.8471], ["O", "1a", 0.3849, 0.1383, 0.1479], ["O", "1a", 0.3882, 0.3571, 0.859], ["O", "1a", 0.3919, 0.4227, 0.0801], ["O", "1a", 0.4984, 0.4785, 0.5221], ["O", "1a", 0.4985, 0.797, 0.3615], ["O", "1a", 0.5004, 0.6379, 0.2032], ["O", "1a", 0.6053, 0.1377, 0.6532], ["O", "1a", 0.6046, 0.9295, 0.5705], ["O", "1a", 0.6084, 0.8436, 0.8598], ["O", "1a", 0.7238, 0.1527, 0.0066], ["O", "1a", 0.7258, 0.28, 0.2023], ["O", "1a", 0.7277, 0.4755, 0.8809], ["O", "1a", 0.827, 0.6445, 0.5125], ["O", "1a", 0.8293, 0.4787, 0.3714], ["O", "1a", 0.8317, 0.7835, 0.2106], ["O", "1a", 0.9404, 0.9554, 0.5541], ["O", "1a", 0.9436, 0.1294, 0.6867], ["O", "1a", 0.9485, 0.817, 0.8612]], "relaxed_in": "r²SCAN+U (U = 1 eV on Cr)", "starting_structure": "a calculated one from the Materials Project"}, "ground_state": {"method": "r²SCAN+U", "program": "dft", "energy_above_hull_meV_per_atom": 10, "magnetic_order": "antiferromagnetic"}, "notes_on_the_results": {"notes": ["The conductivity isn't settled, since the calculation didn't fit in the memory that a run is given here.", "The remaining notes are on the crystal's structure and ground state.", "The crystal's structure is within 0.1 Å of space group C2.", "The crystal's relaxation began in space group P3 with 48 atoms in the primitive cell, and didn't keep that symmetry."]}, "run_times": {"this_calculation": ["Drawing of randomly displaced supercells: 63 s on 4 vCPUs (AMD EPYC).", "r²SCAN+U single point, 99 runs (spin-polarised): from 4.5 min (288 atoms, 2 k-points) to 66 min (480 atoms, 2 k-points) on 16 vCPUs, summing to 29 h.", "r²SCAN+U single point, 47 runs (spin-polarised): from 8.0 min (480 atoms, 1 k-point) to 63 min (480 atoms, 4 k-points) on 32 vCPUs, summing to 19 h.", "PBEsol+U single point, 3 runs (96 atoms, spin-polarised): from 1.9 min (12 k-points) to 4.0 min (32 k-points) on 16 vCPUs (Intel Xeon), summing to 7.9 min.", "PBEsol+U search for the lowest filling of the orbitals (96 atoms, 4 k-points, spin-polarised, light settings): 11 min on 16 vCPUs (Intel Xeon).", "PBEsol+U relaxation, 2 runs (96 atoms, spin-polarised): 3.9 min (36 k-points, 2 steps) and 12 min (18 k-points, 14 steps) on 16 vCPUs.", "PBEsol+U single point with band energies, 2 runs (96 atoms, 36 k-points, spin-polarised): 11 min (bands at 30 k-points) and 23 min (bands at 94 k-points) on 16 vCPUs (Intel Xeon).", "PBEsol+U DFPT permittivity and Born charges with their ground state (96 atoms, 24 k-points, further k-points of its own for the field's response, spin-polarised): 38 min on 16 vCPUs (Intel Xeon).", "phono3py and FourPhonon, phonon Boltzmann transport with three-phonon scattering and randomly sampled four-phonon processes, after a fit of force constants to given forces, unfinished (48 atoms): 4.0 min on 32 vCPUs (Intel Xeon).", "Together these used 1094 vCPU-hours."]}}